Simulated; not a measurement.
{"formula": "Fe3Sn", "space_group": "Pmmn", "property": "relaxed structure and formation energy", "method": {"name": "r²SCAN", "program": "dft", "known_error": "On magnetic metals in our tests, it missed measured formation enthalpies by 0.08 eV per atom and volumes by 2% on average. Its competing phases and elements may have used any of our builds. Put on one zero, their energies agreed within 0.13 meV per atom in nine of ten, but about one magnetic run in fifty ended in another state."}, "notes": ["A learned potential took the relaxation's first steps, and DFT finished it. No distortion of lower symmetry was looked for, except any that an order of spins or orbitals brings, so the crystal may be unstable against one.", "The values with spin–orbit coupling rest on a further run, with no atom moved and the spins started along c. All the others leave it out.", "The hull is built from a list of measured and predicted phases of these elements, in the same method. Most of those were relaxed by a learned potential and then loosely by DFT, which in a few left the potential's cell as it was.", "In our tests the cohesive energies of 22 transition metals missed by 0.4 eV per atom on average, and a compound carries its elements' errors in proportion.", "The states at the Fermi level are averaged over about 0.1 eV.", "A label such as Fe1 counts that element's sites, in the structure's order.", "The formation energy is relative to ferromagnetic bcc Fe and grey Sn.", "r²SCAN puts the magnetic metals Cr, Fe and Co too low in energy beside many of their compounds, so one that has been made can seem unstable, most of all where that element is among its competing phases. In our tests, the formation energies of CoSb, Co₂P, Zr₂Co, HfCo₂, FeGe, FeSi and Cr₃Si lay about 0.1 to 0.2 eV per atom above measured ones, but those of Pt's alloys with Cr or Fe (CrPt₃, FePt, FePt₃ and Fe₃Pt) lay about as far below. r²SCAN puts grey tin, the reference for Sn, about 0.1 eV per atom too far below white tin, the metal (against the real difference in Mehl et al., arXiv:2010.07168). So a metal's formation energy can be about 0.1 eV too high for each Sn atom, as our fit to measured intermetallics also finds, with a wide scatter. That changes its energy above the hull only where elemental Sn is a competing phase.", "r²SCAN can give a metal moments that are too large, or that the real one lacks, and can choose the wrong order."], "structure": {"origin_choice": 2, "cell": {"a": 4.385, "b": 5.364, "c": 4.815}, "sites": [["Fe", "2a", 0.25, 0.25, 0.2194], ["Fe", "4e", 0.25, 0.503, 0.646], ["Sn", "2b", 0.25, 0.75, 0.1424]], "relaxed_in": "r²SCAN", "before_relaxation": {"source": "a guess, made by putting other elements into another crystal's structure, and relaxing or resizing it with learned potentials", "space_group": "Pmmn", "origin_choice": 2, "cell": {"a": 4.403, "b": 5.444, "c": 4.706}, "sites": [["Fe", "2a", 0.25, 0.25, 0.2216], ["Fe", "4e", 0.25, 0.5008, 0.6576], ["Sn", "2b", 0.25, 0.75, 0.1538]]}}, "values": {"formation_energy_eV_per_atom": 0.115, "energy_above_hull_meV_per_atom": 115, "cohesive_energy_eV_per_atom": 4.2, "band_gap_eV": 0.0, "states_at_fermi_level_per_eV_per_atom": 0.49, "unenhanced_sommerfeld_coefficient_mJ_per_K2_per_mol_of_atoms": 1.16, "density_g_per_cm3": 8.4, "volume_Å3_per_atom": 14.15, "magnetic_order": "ferromagnetic", "kind_of_order_is_decided_in_this_method": true, "net_moment_μB_per_formula_unit": 8.04, "formation_energy_with_spin_orbit_eV_per_atom": 0.115, "band_gap_with_spin_orbit_eV": 0.0, "states_at_fermi_level_with_spin_orbit_per_eV_per_atom": 0.53, "dimensions_of_bonding": 3, "is_polar": false, "nearest_neighbours_Å": {"Fe–Fe": 2.46, "Fe–Sn": 2.71}, "neighbours": {"Fe1": "8 Fe (2 at 2.46, 4 at 2.64 and 2 at 3.08 Å) and 4 Sn (2 at 2.71 and 2 at 2.80 Å) [anticuboctahedron]", "Fe2": "8 Fe (7 at 2.46 to 2.71 and 1 at 3.08 Å) and 4 Sn (1 at 2.73, 1 at 2.76 and 2 at 2.77 Å) [anticuboctahedron]", "Sn": "12 Fe at 2.71 to 2.80 Å [anticuboctahedron]"}, "shortest_distances_of_other_pairs_Å": {"Sn–Sn": 3.73}, "lowest_mixture_of_other_formulas": [{"formula": "Fe", "share_of_atoms": 0.75}, {"formula": "Sn", "share_of_atoms": 0.25}], "energy_above_that_mixture_meV_per_atom": 115}, "measured": ["Measured on Fe3Sn (P63/mmc): net moment 1.7 μB/atom (at 2 K, by SQUID magnetometry, on a single crystal).", "Measured on Fe3Sn (P63/mmc): saturation moment per atom 1.7 μB (single crystal, 2 K, SQUID magnetometry).", "Measured on Fe3Sn (P63/mmc): volume 13.98 Å³/atom (diffraction)."], "notes_on_the_results": {"notes": ["Another structure of this formula, a measured one (COD 1538363) in space group P6_3/mmc, lies 50 meV per atom below the crystal. That structure has a formation energy of 0.064 eV per atom and 14.2 Å³ per atom, and is listed with 8 atoms in its primitive cell. On its own mesh of k-points, that structure's gap is zero in r²SCAN.", "The relaxed crystal is itself among the listed phases, one built by analogy with a form of Ni₃Sn."]}, "run_times": {"relaxation_and_ground_state": ["The learned potential PET-OMat, first guess at the structure, which DFT may not use (8 atoms): 9 s on 4 vCPUs (AMD EPYC).", "r²SCAN single point, 9 runs: from 14 s (8 atoms, 96 k-points, spin-polarised) to 47 s (8 atoms, 420 k-points, spin-polarised, light settings) on 4 vCPUs (Intel Xeon), summing to 3.8 min.", "r²SCAN single point, 16 runs (spin-polarised): from 6 s (8 atoms, 420 k-points, light settings) to 22 s (16 atoms, 6×6×6 k-mesh, light settings) on 16 vCPUs, summing to 3.0 min.", "r²SCAN relaxation, 8 runs (spin-polarised): from 8 s (8 atoms, 360 k-points, 7 steps) to 29 s (8 atoms, 336 k-points, 13 steps) on 16 vCPUs (AMD EPYC), summing to 2.8 min.", "r²SCAN single point with band energies (8 atoms, 784 k-points, bands at 320 k-points, spin-polarised): 12 s on 16 vCPUs (AMD EPYC).", "r²SCAN single point with density of states (8 atoms, 216 k-points, 1,728-point k-mesh for the density of states, spin-polarised): 17 s on 16 vCPUs (Intel Xeon).", "r²SCAN+SOC single point with density of states (8 atoms, 216 k-points, 1,728-point k-mesh for the density of states): 25 s on 16 vCPUs (AMD EPYC).", "Together these used 2.0 vCPU-hours."]}}